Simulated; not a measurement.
{"subject": "A step of wet etching: the Si–O bond of SiF₃–OB(OH)₃⁻, attacked in water by H₃O⁺ (hydrolysis), with 3 further water molecules", "context": "The cluster is a free molecule that stands for one site of borosilicate glass, with no lattice to hold it. The etchant is met in acid baths. Clusters and etchants are crossed systematically, so this needn't be a workable etch, and one step's rate isn't a film's etch rate.", "cluster_smiles": "O[B-](O)(O)[O:2][Si:1](F)(F)F", "etchant_smiles": "[OH3+:3]", "numbered_atoms": "1 is the centre, 2 leaves it, and 3 or an atom like it attacks. Protons on N, O, S and halogens are free to move, so the names are of the starting forms.", "total_charge": 0, "method": {"search": "A learned potential (OrbMol-v2), with a correction for the solvent that we fitted to DFT, searched at random for the complexes, intermediates and saddles, with protons passing directly or by way of the other molecules. It kept only paths on which the named etchant breaks the named bond, though a water may bind the centre too, and which leave the cluster's other bonds whole. So an attack by another of the molecules, on another bond or on a capping group may be faster. Most of that search ran on a quicker network that we taught to copy the potential, which then refined the lowest. All structures are closed shells, so no path by way of radicals, or of the solid's own electrons and holes, was searched.", "structures_and_vibrations": "B3LYP-D4 in PySCF, in a C-PCM continuum of water with SMD's radii (but at least 2 Å for metals), then converged the lowest candidates, followed each saddle downhill to both its ends by relaxations in short steps, and gave the vibrations, by differences of its forces. Its basis is def2-SVP on H to F, and def2-TZVP on heavier atoms without the main groups' f functions, with diffuse functions on N, chalcogens and halogens. Every structure, vibration and energy here is from DFT or beyond. ", "energies": "Final energies are single points by PySCF, in the def2-TZVPD basis with density fitting, in SMD's continuum of water at 25 °C, with SMD18's radii for Br and I and at least 2 Å for each metal. Elements past Kr have def2's scalar-relativistic core potentials, and there is no other relativity, no spin–orbit coupling and no counterpoise correction. The second continuum is C-PCM, with 1.2 times the van der Waals radii (1.32 Å for H, and at least 2.4 Å for metals) and no surface tensions. The values in a vacuum are on the same structures. There most ions with two or more negative charges don't bind their last electrons, which only the basis holds in. CCSD(T) is a composite estimate of its basis limit in a vacuum, with ωB97M-V's solvation energy added: Hartree–Fock in quadruple zeta, MP2's correlation extrapolated from triple and quadruple zeta (both by PySCF), and Psi4's DLPNO-CCSD(T) less its local MP2 in triple zeta, with its normal cut-offs, but for a tight one on pairs and looser ones on triples. The bases are jun-cc-pV(n+d)Z for H, B to F and Al to Cl, cc-pwCVnZ for the d block, and aug-cc-pwCVnZ less its highest diffuse shell for the heavier p block, with core potentials from Cu on. The d block's outer cores and the heavier p block's d shells are correlated, and other cores are frozen. On 14 small reactions of ours, the local approximation was 0.014 eV (0.6% of their mean size) from canonical CCSD(T) on average, and at most 0.04 eV (3%), and bound every complex a little too weakly.", "charges_and_bond_orders": "Charges, Wiberg's bond orders (both in intrinsic atomic orbitals) and frontier levels are ωB97M-V's in SMD. Atoms are numbered by their lines in that point's own structure, and angles are in degrees.", "free_energies": "A free energy adds to each method's energy the zero-point and thermal terms of a rigid rotor and harmonic oscillator, with Grimme's free-rotor entropy for soft modes, at 1 mol/L. Each state is the lowest arrangement that was found for it, with no symmetry number or entropy of conformers, so values are for one bond. Changes of conformer and of hydrogen bonds, the moves of protons away from an intermediate's centre or within the reactants' and products' complexes, and a metal's uptake of water are all taken to be fast.", "barriers_and_rates": "The barrier is the largest rise in free energy along the path, from the separate reactants, their complex, or any intermediate that is reached before that rise's top. B3LYP-D4, with estimated thermal terms, judges which minima off the path are so reached. But where such a minimum seemed deep enough to raise the barrier, and its way in lay within about 30 kJ/mol of that top, ωB97M-V at 25 °C settles it for all methods. Every method's barrier is along the path that is lowest by ωB97M-V, which needn't be its own lowest. Rates are Eyring's, with no tunnelling or recrossing. The continuum is that of pure water at 25 °C at every temperature, which is a rough stand-in for a hot or concentrated bath, and its own entropy is counted in the energy. Bringing molecules together costs a gas's entropy here, so a barrier from the separate reactants probably grows too fast with temperature, by roughly 15 kJ/mol in 100 K, and these rates give no reliable activation energy."}, "known_errors": "These calculations missed their check against measurements, in every method. On 31 measured rates of molecules in water, ωB97M-V's barriers are 13 kJ/mol (17%) off on average, which is over a hundredfold in rate. It orders 49 of 53 clearly different pairs of molecules' rates rightly, but its differences are about as far off as the measured ones are large. Against 19 etch rates of Si, Ge and their compounds, each taken as one site's barrier, it's 27 kJ/mol (30%) off, and orders only 16 of 21 clear pairs rightly, so it doesn't predict selectivities. Its 22 activation energies are 30 kJ/mol (51%) too low on average. No molecule tested an oxidation, fluoride's attack on Si, or any bond of Si or Ge but Si–O, and nothing tested HfO₂, ZrO₂, a low-k film or any III–V compound but AlN. For Si–O bonds, ωB97M-V's barriers are 13 kJ/mol (19%) too high on average for four methylsiloxanes with H₃O⁺ and OH⁻, but 30 (30%) too low against six etch rates of silica. Water's own path also runs in such a bath, so a barrier above water's doesn't mean that this etchant slows the step. In our own tests, three new searches in place of the one, with an earlier and less thorough way of following them up, moved 102 barriers by 4 kJ/mol (6%) on average, 13 of them by over 10, and by at most 26. Converging and vibrating the structures again in a triple-zeta basis on every atom moved 21 smaller cases' barriers by 1.2 kJ/mol (1.4%) on average, and by at most 4. The forces leave out the grid's response. Adding it, on a finer grid, moved 34 structures' free energies by 0.3 kJ/mol on average (0.4% of a typical barrier), and by at most 3.", "separate_reactants": {"about": "The zero of every level is the cluster alone at 1 mol/L, and the etchant together with its waters at 1 mol/L, each in the continuum.", "cluster": {"centre": "Si6", "centre's_charge": 2.11, "centre's_neighbours": [{"atoms": "Si6–O5", "group": "O(B), which leaves", "length_ang": 1.568, "bond_order": 0.88, "charge": -0.95, "hydrogen_bonds_accepted": 0}, {"atoms": "Si6–F7", "group": "F", "length_ang": 1.597, "bond_order": 0.64, "charge": -0.58, "hydrogen_bonds_accepted": 0, "angle_from_the_leaving_atom": 115}, {"atoms": "Si6–F8", "group": "F", "length_ang": 1.597, "bond_order": 0.64, "charge": -0.58, "hydrogen_bonds_accepted": 0, "angle_from_the_leaving_atom": 116}, {"atoms": "Si6–F9", "group": "F", "length_ang": 1.597, "bond_order": 0.64, "charge": -0.58, "hydrogen_bonds_accepted": 0, "angle_from_the_leaving_atom": 110}], "highest_filled_eV": -10.279, "lowest_empty_eV": 0.675}, "etchant_with_its_waters": {"molecules": "H₃O⁺ + 3 H₂O", "highest_filled_eV": -12.24, "imaginary_modes_counted_as_real_per_cm": ["30i"]}}, "mechanism": "associative: the centre takes a new group, and the bond breaks afterwards", "lowest_path_found": [{"point": "the reactants' complex", "molecules": "BSiH₄O₄F₃ + 4 H₂O", "free_energy_at_25_C_kJ_per_mol": {"ωB97M-V": -4.2, "PBE0-D3(BJ)": -9.6, "r²SCAN-D4": -12.4, "LC-ωPBE-D3(BJ)": -2.9, "ωB97M-V in C-PCM": -22.4}, "energy_without_thermal_terms_by_ωB97M-V_kJ_per_mol": -76.1, "centre": "Si6", "centre's_charge": 2.12, "centre's_neighbours": [{"atoms": "Si6–O5", "group": "O(B), which leaves", "length_ang": 1.556, "bond_order": 0.87, "charge": -0.9, "hydrogen_bonds_accepted": 0}, {"atoms": "Si6–F7", "group": "F", "length_ang": 1.593, "bond_order": 0.65, "charge": -0.57, "hydrogen_bonds_accepted": 0, "angle_from_the_leaving_atom": 112}, {"atoms": "Si6–F8", "group": "F", "length_ang": 1.592, "bond_order": 0.65, "charge": -0.57, "hydrogen_bonds_accepted": 0, "angle_from_the_leaving_atom": 113}, {"atoms": "Si6–F9", "group": "F", "length_ang": 1.592, "bond_order": 0.65, "charge": -0.57, "hydrogen_bonds_accepted": 0, "angle_from_the_leaving_atom": 115}]}, {"point": "saddle 1", "what": "Between the two ends of its descents, Si6–O12 forms.", "unstable_mode_per_cm": "66i", "that_mode_mostly_changes": ["Si6–O12"], "free_energy_at_25_C_kJ_per_mol": {"ωB97M-V": 12.5, "PBE0-D3(BJ)": 14.4, "r²SCAN-D4": 9.3, "LC-ωPBE-D3(BJ)": 19.8, "ωB97M-V in C-PCM": -3.5}, "energy_without_thermal_terms_by_ωB97M-V_kJ_per_mol": -62.3, "centre": "Si6", "centre's_charge": 2.07, "centre's_neighbours": [{"atoms": "Si6–O5", "group": "O(B), which leaves", "length_ang": 1.57, "bond_order": 0.83, "charge": -0.9, "hydrogen_bonds_accepted": 0}, {"atoms": "Si6–F7", "group": "F", "length_ang": 1.599, "bond_order": 0.64, "charge": -0.57, "hydrogen_bonds_accepted": 0, "angle_from_the_leaving_atom": 120}, {"atoms": "Si6–F8", "group": "F", "length_ang": 1.63, "bond_order": 0.59, "charge": -0.59, "hydrogen_bonds_accepted": 1, "angle_from_the_leaving_atom": 106}, {"atoms": "Si6–F9", "group": "F", "length_ang": 1.593, "bond_order": 0.65, "charge": -0.57, "hydrogen_bonds_accepted": 0, "angle_from_the_leaving_atom": 118}, {"atoms": "Si6–O12", "group": "OH₂", "length_ang": 2.467, "bond_order": 0.16, "charge": -0.76, "hydrogen_bonds_accepted": 0, "angle_from_the_leaving_atom": 80}]}, {"point": "intermediate 1", "what": "an adduct", "molecules": "BSiH₆O₅F₃ + 3 H₂O", "free_energy_at_25_C_kJ_per_mol": {"ωB97M-V": 8.0, "PBE0-D3(BJ)": 7.3, "r²SCAN-D4": 1.1, "LC-ωPBE-D3(BJ)": 10.6, "ωB97M-V in C-PCM": -11.4}, "energy_without_thermal_terms_by_ωB97M-V_kJ_per_mol": -73.6, "centre": "Si6", "centre's_charge": 2.03, "centre's_neighbours": [{"atoms": "Si6–O5", "group": "O(B), which leaves", "length_ang": 1.607, "bond_order": 0.75, "charge": -0.9, "hydrogen_bonds_accepted": 0}, {"atoms": "Si6–F7", "group": "F", "length_ang": 1.625, "bond_order": 0.61, "charge": -0.59, "hydrogen_bonds_accepted": 0, "angle_from_the_leaving_atom": 117}, {"atoms": "Si6–F8", "group": "F", "length_ang": 1.696, "bond_order": 0.52, "charge": -0.61, "hydrogen_bonds_accepted": 1, "angle_from_the_leaving_atom": 95}, {"atoms": "Si6–F9", "group": "F", "length_ang": 1.627, "bond_order": 0.6, "charge": -0.6, "hydrogen_bonds_accepted": 0, "angle_from_the_leaving_atom": 122}, {"atoms": "Si6–O13", "group": "OH₂", "length_ang": 1.878, "bond_order": 0.42, "charge": -0.72, "hydrogen_bonds_accepted": 0, "angle_from_the_leaving_atom": 94}]}, {"point": "saddle 2", "what": "Between the two ends of its descents, H23 moves from O12 to O11.", "unstable_mode_per_cm": "586i", "that_mode_mostly_changes": ["O12–H23", "O11–H23"], "free_energy_at_25_C_kJ_per_mol": {"ωB97M-V": 20.9, "PBE0-D3(BJ)": 18.7, "r²SCAN-D4": 10.2, "LC-ωPBE-D3(BJ)": 21.0, "ωB97M-V in C-PCM": 9.2}, "energy_without_thermal_terms_by_ωB97M-V_kJ_per_mol": -51.3, "centre": "Si6", "centre's_charge": 2.01, "centre's_neighbours": [{"atoms": "Si6–O5", "group": "O(B), which leaves", "length_ang": 1.624, "bond_order": 0.72, "charge": -0.91, "hydrogen_bonds_accepted": 0}, {"atoms": "Si6–F7", "group": "F", "length_ang": 1.719, "bond_order": 0.49, "charge": -0.62, "hydrogen_bonds_accepted": 1, "angle_from_the_leaving_atom": 97}, {"atoms": "Si6–F8", "group": "F", "length_ang": 1.642, "bond_order": 0.61, "charge": -0.6, "hydrogen_bonds_accepted": 0, "angle_from_the_leaving_atom": 115}, {"atoms": "Si6–F9", "group": "F", "length_ang": 1.686, "bond_order": 0.52, "charge": -0.64, "hydrogen_bonds_accepted": 0, "angle_from_the_leaving_atom": 98}, {"atoms": "Si6–O12", "group": "OH", "length_ang": 1.736, "bond_order": 0.57, "charge": -0.78, "hydrogen_bonds_accepted": 1, "angle_from_the_leaving_atom": 114}], "other_changing_bonds": [{"atoms": "O11–H23", "length_ang": 1.208, "bond_order": 0.42}, {"atoms": "O12–H23", "length_ang": 1.211, "bond_order": 0.41}]}, {"point": "intermediate 2", "what": "an adduct", "molecules": "BSiH₆O₅F₃ + 3 H₂O", "free_energy_at_25_C_kJ_per_mol": {"ωB97M-V": 7.8, "PBE0-D3(BJ)": 7.6, "r²SCAN-D4": 0.6, "LC-ωPBE-D3(BJ)": 10.4, "ωB97M-V in C-PCM": -0.6}, "energy_without_thermal_terms_by_ωB97M-V_kJ_per_mol": -78.8, "centre": "Si6", "centre's_charge": 2.0, "centre's_neighbours": [{"atoms": "Si6–O5", "group": "O(B), which leaves", "length_ang": 1.633, "bond_order": 0.7, "charge": -0.89, "hydrogen_bonds_accepted": 0}, {"atoms": "Si6–F7", "group": "F", "length_ang": 1.742, "bond_order": 0.47, "charge": -0.62, "hydrogen_bonds_accepted": 1, "angle_from_the_leaving_atom": 93}, {"atoms": "Si6–F8", "group": "F", "length_ang": 1.635, "bond_order": 0.6, "charge": -0.6, "hydrogen_bonds_accepted": 0, "angle_from_the_leaving_atom": 116}, {"atoms": "Si6–F9", "group": "F", "length_ang": 1.725, "bond_order": 0.47, "charge": -0.62, "hydrogen_bonds_accepted": 1, "angle_from_the_leaving_atom": 92}, {"atoms": "Si6–O12", "group": "OH", "length_ang": 1.677, "bond_order": 0.69, "charge": -0.89, "hydrogen_bonds_accepted": 1, "angle_from_the_leaving_atom": 122}]}, {"point": "saddle 3", "what": "Between the two ends of its descents, H25 moves from O10 to O5.", "unstable_mode_per_cm": "392i", "that_mode_mostly_changes": ["O5–H25", "O10–H25"], "free_energy_at_25_C_kJ_per_mol": {"ωB97M-V": 12.4, "PBE0-D3(BJ)": 11.2, "r²SCAN-D4": 2.4, "LC-ωPBE-D3(BJ)": 13.3, "ωB97M-V in C-PCM": 4.2}, "energy_without_thermal_terms_by_ωB97M-V_kJ_per_mol": -63.0, "centre": "Si6", "centre's_charge": 2.01, "centre's_neighbours": [{"atoms": "Si6–O5", "group": "O(B), which leaves", "length_ang": 1.687, "bond_order": 0.62, "charge": -0.82, "hydrogen_bonds_accepted": 1}, {"atoms": "Si6–F7", "group": "F", "length_ang": 1.637, "bond_order": 0.6, "charge": -0.6, "hydrogen_bonds_accepted": 0, "angle_from_the_leaving_atom": 118}, {"atoms": "Si6–F8", "group": "F", "length_ang": 1.698, "bond_order": 0.49, "charge": -0.62, "hydrogen_bonds_accepted": 1, "angle_from_the_leaving_atom": 93}, {"atoms": "Si6–F9", "group": "F", "length_ang": 1.702, "bond_order": 0.51, "charge": -0.64, "hydrogen_bonds_accepted": 0, "angle_from_the_leaving_atom": 90}, {"atoms": "Si6–O12", "group": "OH", "length_ang": 1.674, "bond_order": 0.69, "charge": -0.89, "hydrogen_bonds_accepted": 1, "angle_from_the_leaving_atom": 120}], "other_changing_bonds": [{"atoms": "O5–H25", "length_ang": 1.27, "bond_order": 0.34}, {"atoms": "O10–H25", "length_ang": 1.16, "bond_order": 0.47}]}, {"point": "intermediate 3", "what": "an adduct", "molecules": "BSiH₆O₅F₃ + 3 H₂O", "free_energy_at_25_C_kJ_per_mol": {"ωB97M-V": 0.1, "PBE0-D3(BJ)": 1.5, "r²SCAN-D4": -3.5, "LC-ωPBE-D3(BJ)": 2.0, "ωB97M-V in C-PCM": -14.1}, "energy_without_thermal_terms_by_ωB97M-V_kJ_per_mol": -79.6, "centre": "Si6", "centre's_charge": 2.02, "centre's_neighbours": [{"atoms": "Si6–O5", "group": "OH(B), which leaves", "length_ang": 1.886, "bond_order": 0.41, "charge": -0.73, "hydrogen_bonds_accepted": 0}, {"atoms": "Si6–F7", "group": "F", "length_ang": 1.63, "bond_order": 0.59, "charge": -0.6, "hydrogen_bonds_accepted": 0, "angle_from_the_leaving_atom": 87}, {"atoms": "Si6–F8", "group": "F", "length_ang": 1.67, "bond_order": 0.55, "charge": -0.63, "hydrogen_bonds_accepted": 0, "angle_from_the_leaving_atom": 177}, {"atoms": "Si6–F9", "group": "F", "length_ang": 1.627, "bond_order": 0.6, "charge": -0.6, "hydrogen_bonds_accepted": 0, "angle_from_the_leaving_atom": 86}, {"atoms": "Si6–O11", "group": "OH", "length_ang": 1.639, "bond_order": 0.76, "charge": -0.92, "hydrogen_bonds_accepted": 1, "angle_from_the_leaving_atom": 91}]}, {"point": "saddle 4", "what": "Between the two ends of its descents, Si6–O5 breaks.", "unstable_mode_per_cm": "123i", "that_mode_mostly_changes": ["O5–Si6"], "free_energy_at_25_C_kJ_per_mol": {"ωB97M-V": 12.4, "PBE0-D3(BJ)": 12.9, "r²SCAN-D4": 7.3, "LC-ωPBE-D3(BJ)": 16.3, "ωB97M-V in C-PCM": 0.2}, "energy_without_thermal_terms_by_ωB97M-V_kJ_per_mol": -64.5, "centre": "Si6", "centre's_charge": 2.05, "centre's_neighbours": [{"atoms": "Si6–O5", "group": "OH(B), which leaves", "length_ang": 2.223, "bond_order": 0.24, "charge": -0.72, "hydrogen_bonds_accepted": 1}, {"atoms": "Si6–F7", "group": "F", "length_ang": 1.604, "bond_order": 0.62, "charge": -0.58, "hydrogen_bonds_accepted": 0, "angle_from_the_leaving_atom": 81}, {"atoms": "Si6–F8", "group": "F", "length_ang": 1.63, "bond_order": 0.59, "charge": -0.61, "hydrogen_bonds_accepted": 0, "angle_from_the_leaving_atom": 175}, {"atoms": "Si6–F9", "group": "F", "length_ang": 1.606, "bond_order": 0.63, "charge": -0.58, "hydrogen_bonds_accepted": 0, "angle_from_the_leaving_atom": 80}, {"atoms": "Si6–O11", "group": "OH", "length_ang": 1.614, "bond_order": 0.81, "charge": -0.91, "hydrogen_bonds_accepted": 1, "angle_from_the_leaving_atom": 87}]}, {"point": "the products' complex", "molecules": "SiH₂O₂F₃⁻ + BH₆O₄⁺ + 2 H₂O", "free_energy_at_25_C_kJ_per_mol": {"ωB97M-V": 0.6, "PBE0-D3(BJ)": -0.7, "r²SCAN-D4": -4.5, "LC-ωPBE-D3(BJ)": 1.2, "ωB97M-V in C-PCM": -7.8}, "energy_without_thermal_terms_by_ωB97M-V_kJ_per_mol": -78.2, "centre": "Si6", "centre's_charge": 2.01, "centre's_neighbours": [{"atoms": "Si6–O5", "group": "OH₂(B), which leaves", "length_ang": 3.816, "bond_order": 0, "charge": -0.62, "hydrogen_bonds_accepted": 0}, {"atoms": "Si6–F7", "group": "F", "length_ang": 1.719, "bond_order": 0.47, "charge": -0.61, "hydrogen_bonds_accepted": 1}, {"atoms": "Si6–F8", "group": "F", "length_ang": 1.699, "bond_order": 0.52, "charge": -0.65, "hydrogen_bonds_accepted": 0}, {"atoms": "Si6–F9", "group": "F", "length_ang": 1.635, "bond_order": 0.6, "charge": -0.6, "hydrogen_bonds_accepted": 0}, {"atoms": "Si6–O11", "group": "OH", "length_ang": 1.671, "bond_order": 0.69, "charge": -0.89, "hydrogen_bonds_accepted": 1}, {"atoms": "Si6–O13", "group": "OH", "length_ang": 1.681, "bond_order": 0.67, "charge": -0.86, "hydrogen_bonds_accepted": 1}]}], "barrier": {"at_25_C_kJ_per_mol": {"ωB97M-V": 25.1, "PBE0-D3(BJ)": 28.3, "r²SCAN-D4": 22.6, "LC-ωPBE-D3(BJ)": 23.9, "ωB97M-V in C-PCM": 31.7}, "range_over_the_methods_kJ_per_mol": 9.1, "that_range_as_percent_of_ωB97M-V's_barrier": 36, "by_ωB97M-V_it_runs": "from the reactants' complex to saddle 2", "its_parts_by_ωB97M-V_kJ_per_mol": {"energy_in_a_vacuum": 105.6, "the_continuum": -80.7, "zero_point_energy": -5.6, "thermal_enthalpy": -4.4, "minus_T_times_entropy": 10.3}, "the_same_rise_by_the_structures'_B3LYP-D4_kJ_per_mol": 28.1}, "rates": [{"celsius": 25, "barrier_by_ωB97M-V_kJ_per_mol": 25.1, "log10_of_the_rate_per_second_with_1_mol_per_L_of_etchant": {"ωB97M-V": 8.4, "PBE0-D3(BJ)": 7.8, "r²SCAN-D4": 8.8, "LC-ωPBE-D3(BJ)": 8.6, "ωB97M-V in C-PCM": 7.2}, "log10_of_the_dilute_rate_constant_from_the_separate_reactants_by_ωB97M-V_L_per_mol_s": 9.1}, {"celsius": 80, "barrier_by_ωB97M-V_kJ_per_mol": 33.3, "log10_of_the_rate_per_second_with_1_mol_per_L_of_etchant": {"ωB97M-V": 7.9, "PBE0-D3(BJ)": 8.3, "r²SCAN-D4": 9.3, "LC-ωPBE-D3(BJ)": 7.9, "ωB97M-V in C-PCM": 8.0}}, {"celsius": 160, "barrier_by_ωB97M-V_kJ_per_mol": 51.1, "log10_of_the_rate_per_second_with_1_mol_per_L_of_etchant": {"ωB97M-V": 6.8, "PBE0-D3(BJ)": 7.1, "r²SCAN-D4": 8.1, "LC-ωPBE-D3(BJ)": 6.8, "ωB97M-V in C-PCM": 8.2}}], "net_reaction": {"about": "That bond's reaction with the neutral reagent, between separate molecules in the continuum with no explicit water, each at 1 mol/L but for water, which is pure. Against eight measured equilibria, ωB97M-V's net reactions are 28 kJ/mol (109%) too favourable for the four in which HF replaces a borate's OH, and 6 (47%) off on average for the rest.", "smiles": "O + O[B-](O)(O)O[Si](F)(F)F >> O[B-](O)(O)O + O[Si](F)(F)F", "free_energy_at_25_C_kJ_per_mol": {"ωB97M-V": 27.5, "PBE0-D3(BJ)": 25.8, "r²SCAN-D4": 26.8, "LC-ωPBE-D3(BJ)": 26.9, "CCSD(T)": 27.3, "ωB97M-V in C-PCM": 36.8}, "energy_without_thermal_terms_by_ωB97M-V_kJ_per_mol": 45.6}, "other_saddles_or_held_points": {"about": "These are the structures' own B3LYP-D4 energies, with no thermal terms, above the reactants' complex. None is on the paths above.", "list": [{"between": ["an adduct", "an adduct"], "is_a_saddle": true, "energy_kJ_per_mol": 23.6, "changing_bonds_ang": ["O–H 1.21", "O–H 1.20"]}, {"between": ["the products' complex", "an adduct"], "is_a_saddle": true, "energy_kJ_per_mol": 28.9, "changing_bonds_ang": ["O–Si 2.70"]}, {"between": ["the reactants' complex", "intermediate 2"], "is_a_saddle": true, "energy_kJ_per_mol": 30.4, "changing_bonds_ang": ["Si–O 1.86", "O–H 1.27", "O–H 1.15"]}, {"between": ["an adduct", "an adduct"], "is_a_saddle": true, "energy_kJ_per_mol": 39.8, "changing_bonds_ang": ["O–H 1.14", "O–H 1.30"]}, {"between": ["intermediate 3", "an adduct"], "is_a_saddle": true, "energy_kJ_per_mol": 42.2, "changing_bonds_ang": ["Si–O 2.89"]}, {"between": ["the products' complex", "an adduct"], "is_a_saddle": true, "energy_kJ_per_mol": 42.4, "changing_bonds_ang": ["O–Si 2.37"]}, {"between": ["intermediate 3", "an adduct"], "is_a_saddle": true, "energy_kJ_per_mol": 44.4, "changing_bonds_ang": ["O–H 1.03", "Si–O 2.87", "O–H 1.49"]}, {"between": ["the products' complex", "an adduct"], "is_a_saddle": true, "energy_kJ_per_mol": 52.2, "changing_bonds_ang": ["O–Si 2.90"]}]}, "starts_in_the_search": 10490, "series": ["SiF₃ bound to a glass's dopant through O, in which what changes is the group that leaves", "SiF₃–OB(OH)₃⁻ with each etchant"], "structures_ang": {"the separate cluster": ["O 0.941 1.648 1.010", "B -0.127 0.841 0.424", "O -1.167 1.717 -0.094", "O -0.704 -0.154 1.331", "O 0.477 0.010 -0.721", "Si 0.259 -1.504 -1.063", "F 0.892 -2.541 -0.026", "F -1.261 -1.964 -1.231", "F 0.949 -1.865 -2.458", "H 1.656 1.082 1.333", "H -0.783 2.455 -0.588", "H -1.132 0.275 2.084"], "the reactants' complex": ["O 0.350 1.322 -0.175", "B -0.064 0.232 -1.178", "O 0.992 0.047 -2.141", "O -1.328 0.690 -1.708", "O -0.195 -1.048 -0.458", "Si -0.370 -1.890 0.838", "F 0.847 -2.889 1.084", "F -1.661 -2.820 0.795", "F -0.491 -1.035 2.176", "O -1.504 2.006 1.491", "O -3.189 0.276 0.271", "O 3.213 -1.007 -0.933", "O 2.526 0.686 1.066", "H 1.200 1.098 0.344", "H 1.132 0.835 -2.685", "H -1.568 0.190 -2.502", "H 2.871 -0.011 0.447", "H -1.280 1.716 2.389", "H -2.229 1.399 1.190", "H -4.070 0.598 0.029", "H -2.630 0.399 -0.537", "H 3.034 -1.943 -0.756", "H 2.431 -0.687 -1.449", "H -0.368 1.605 0.496", "H 2.353 0.231 1.905"], "saddle 1": ["O 0.588 1.582 -0.136", "B 0.655 0.521 -1.306", "O 1.889 0.733 -1.997", "O -0.498 0.740 -2.143", "O 0.526 -0.809 -0.709", "Si 0.735 -1.736 0.541", "F -0.118 -1.476 1.869", "F 2.210 -1.369 1.131", "F 0.949 -3.292 0.278", "O -1.552 1.298 1.324", "O -2.663 -0.060 -0.758", "O -1.509 -2.484 -0.161", "O 2.796 1.486 1.286", "H 1.414 1.611 0.442", "H 2.659 0.515 -1.454", "H -0.473 1.600 -2.584", "H 2.868 0.533 1.466", "H -1.370 0.653 2.026", "H -2.108 0.809 0.667", "H -3.518 0.087 -1.188", "H -1.966 0.282 -1.379", "H -2.013 -2.951 0.523", "H -2.033 -1.673 -0.363", "H -0.225 1.496 0.467", "H 2.757 1.907 2.160"], "intermediate 1": ["O 1.345 0.326 -1.628", "B 0.339 0.817 -0.729", "O -0.975 0.766 -1.332", "O 0.668 2.377 -0.434", "O 0.473 0.253 0.577", "Si -0.143 -0.804 1.620", "F 0.900 -1.688 2.496", "F -0.279 0.316 2.887", "F -1.743 -1.092 1.701", "O 2.083 -2.202 -1.007", "O -0.178 2.951 1.943", "O -1.742 -1.833 -1.602", "O -0.112 -2.233 0.401", "H 1.145 0.521 -2.555", "H -1.649 1.188 -0.781", "H 0.337 2.987 -1.115", "H 1.925 -1.266 -1.296", "H 2.913 -2.185 -0.507", "H -1.068 3.335 1.983", "H 0.300 2.672 0.472", "H 0.776 -2.323 -0.078", "H -2.687 -1.928 -1.409", "H -1.570 -0.856 -1.617", "H -0.259 2.062 2.348", "H -0.800 -2.162 -0.338"], "saddle 2": ["O 0.453 1.632 0.017", "B 0.733 0.663 -1.272", "O 1.763 1.319 -2.016", "O -0.527 0.646 -1.996", "O 1.110 -0.623 -0.777", "Si 0.487 -1.819 0.129", "F 0.906 -1.151 1.657", "F 1.538 -3.034 0.469", "F -0.122 -2.762 -1.129", "O -1.529 0.863 1.715", "O -2.522 -0.816 -1.246", "O -1.167 -1.571 0.595", "O 2.334 1.175 1.807", "H 1.228 1.593 0.659", "H 2.637 1.155 -1.634", "H -0.728 1.499 -2.407", "H 3.235 1.106 1.454", "H -2.432 1.182 1.554", "H -1.315 1.138 2.621", "H -2.728 -1.501 -1.903", "H -1.816 -0.207 -1.654", "H -1.297 -0.836 1.245", "H -1.907 -1.293 -0.322", "H -0.341 1.390 0.565", "H 2.009 0.252 1.868"], "intermediate 2": ["O 0.086 1.603 0.239", "B 0.749 0.836 -0.902", "O 1.925 1.553 -1.227", "O -0.292 0.976 -2.080", "O 0.860 -0.548 -0.682", "Si 0.661 -1.762 0.392", "F 1.911 -1.168 1.449", "F 1.577 -3.096 0.152", "F -0.577 -2.497 -0.558", "O -2.131 0.479 0.910", "O -2.217 -0.674 -1.681", "O -0.448 -1.653 1.645", "O 1.623 1.398 2.303", "H 0.682 1.626 1.069", "H 2.562 0.992 -1.691", "H -0.593 1.882 -2.267", "H 1.896 0.472 2.121", "H -1.735 -0.331 1.302", "H -2.472 0.172 0.045", "H -2.780 -0.960 -2.417", "H -1.108 0.362 -1.990", "H -0.066 -1.341 2.479", "H -1.721 -1.467 -1.373", "H -0.828 1.223 0.518", "H 2.436 1.925 2.245"], "saddle 3": ["O -1.382 0.674 0.583", "B -0.140 1.577 0.106", "O -0.620 2.465 -0.887", "O 0.361 2.207 1.283", "O 0.896 0.588 -0.349", "Si 1.203 -0.279 -1.764", "F 2.441 0.224 -2.709", "F 0.153 0.687 -2.684", "F 2.297 -1.266 -0.912", "O 1.817 -0.406 1.665", "O -2.283 -0.999 -1.207", "O 0.248 -1.598 -2.152", "O -0.572 -0.806 2.723", "H -1.155 0.113 1.371", "H -0.607 2.042 -1.761", "H -0.175 2.975 1.523", "H 2.249 -1.241 1.412", "H -0.899 -1.719 2.774", "H 0.988 -0.644 2.178", "H -2.818 -0.577 -1.897", "H -1.460 -1.299 -1.660", "H -1.772 0.058 -0.122", "H 0.565 -2.440 -1.792", "H -0.759 -0.413 3.591", "H 1.425 0.075 0.685"], "intermediate 3": ["O -0.969 -0.497 -2.137", "B 0.173 -0.047 -1.386", "O 1.243 0.579 -2.091", "O 0.829 -1.251 -0.690", "O -0.385 0.882 -0.327", "Si -1.800 0.732 0.911", "F -0.674 0.335 2.021", "F -3.013 0.673 2.057", "F -1.994 2.335 0.716", "O -0.907 -2.812 0.488", "O -2.529 -0.400 -0.025", "O 2.619 -0.384 0.950", "O 1.643 2.224 0.810", "H -0.760 -1.220 -2.746", "H 0.930 1.338 -2.602", "H 0.182 -1.887 -0.241", "H -1.727 -2.286 0.419", "H -1.088 -3.631 0.000", "H 1.546 -0.974 -0.014", "H 0.345 1.453 0.037", "H -2.118 -0.551 -0.915", "H 2.366 0.566 1.005", "H 2.520 -0.730 1.851", "H 1.425 2.692 1.632", "H 2.144 2.859 0.274"], "saddle 4": ["O -1.075 0.578 -2.097", "B 0.172 0.507 -1.372", "O 1.278 1.036 -2.101", "O 0.439 -0.969 -1.029", "O -0.037 1.216 -0.062", "Si -1.718 0.840 1.343", "F -0.641 -0.165 1.979", "F -2.871 0.630 2.476", "F -1.425 2.388 1.655", "O -1.669 -2.411 -0.463", "O -2.573 0.386 0.051", "O 2.366 1.077 1.438", "O 2.434 -1.461 0.509", "H -1.096 0.023 -2.890", "H 2.104 1.006 -1.596", "H -0.353 -1.543 -0.773", "H -1.574 -2.977 0.319", "H -2.338 -1.747 -0.215", "H 1.242 -1.182 -0.428", "H -0.004 2.173 -0.222", "H -2.148 0.452 -0.851", "H 2.183 1.167 2.386", "H 1.495 1.184 0.998", "H 2.558 -0.571 0.931", "H 3.250 -1.636 0.015"], "the products' complex": ["O 1.401 0.720 -2.186", "B 0.732 1.315 -1.086", "O 1.488 0.960 0.224", "O 0.561 2.718 -1.179", "O -0.624 0.622 -0.905", "Si 0.139 -2.449 1.227", "F 1.555 -1.609 0.732", "F -1.245 -3.319 1.688", "F 0.993 -3.842 1.165", "O 0.250 1.207 2.443", "O 0.134 -1.551 2.636", "O -2.260 0.871 -2.889", "O -0.618 -1.885 -0.164", "H 2.179 1.229 -2.454", "H 1.663 -0.013 0.311", "H 0.098 3.099 -0.420", "H 0.205 0.236 2.626", "H 0.771 1.587 3.167", "H -2.672 1.749 -2.932", "H -0.600 -0.357 -0.652", "H -0.578 -1.790 3.250", "H 1.007 1.197 1.103", "H -1.796 0.772 -3.736", "H -1.256 0.739 -1.695", "H -1.527 -2.206 -0.274"]}, "run_times": ["search by a learned potential (OrbMol-v2) plus a model of solvation (25 atoms): 863 s on 32 vCPUs (AMD EPYC).", "convergence of saddles, with the descents to their ends, by B3LYP-D4 in C-PCM water, in PySCF, 12 runs (25 atoms): 154 to 1,414 s each on 8 vCPUs (AMD EPYC, Intel Xeon).", "relaxation of the lowest candidates by B3LYP-D4 in C-PCM water, in PySCF, 5 runs (25 atoms): 306 to 609 s each on 8 vCPUs (AMD EPYC, Intel Xeon).", "vibrations by B3LYP-D4 in C-PCM water, in PySCF, 10 runs (12 to 25 atoms): 91 to 1,027 s each on 16 vCPUs (AMD EPYC, Intel Xeon).", "def2-TZVPD single points in PySCF, in four functionals in SMD water, and in ωB97M-V also in C-PCM and a vacuum, 19 runs (3 to 25 atoms): 18 to 1,642 s each on 4 vCPUs (AMD EPYC, Intel Xeon).", "search by a learned potential (OrbMol-v2) plus a model of solvation, 2 runs (12 to 13 atoms): 87 to 310 s each on 16 vCPUs (AMD EPYC).", "relaxation of the lowest candidates by B3LYP-D4 in C-PCM water, in PySCF, 5 runs (3 to 13 atoms): 16 to 202 s each on 4 vCPUs (AMD EPYC, Intel Xeon).", "vibrations by B3LYP-D4 in C-PCM water, in PySCF, 4 runs (3 to 13 atoms): 7 to 149 s each on 4 vCPUs (AMD EPYC, Intel Xeon).", "search by a learned potential (OrbMol-v2) plus a model of solvation, 3 runs (3 to 9 atoms): 10 to 204 s each on 4 vCPUs (AMD EPYC)."]}